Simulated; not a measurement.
{"formula": "MnTi3S8", "space_group": "R-3m", "property": "plasma frequency and Fermi velocity", "method": {"name": "r²SCAN+rVV10", "program": "The DFT code and BoltzTraP2 26.3.1", "known_error": "In our tests on 28 metals, its plasma frequencies missed the measured ones by 13% in the median and were mostly too high, most of all in the magnets Fe and FeSn, at 1.7 and 2.6 times the measured."}, "notes": ["BoltzTraP2 interpolated the bands from 352 irreducible k-points. The sums over the Fermi surface are at 300 K, without spin–orbit coupling, averaged over magnetic domains. The plasma frequency is Drude's, unscreened. All electrons are taken to have one mean free path λ, which isn't calculated. Correlations that make electrons heavier are left out.", "These are the figures of the magnetic order that is given, and can change much with that order.", "The remaining notes are on the crystal's structure and ground state.", "r²SCAN+rVV10 can give a metal moments that are too large, or that the real one lacks, and can choose the wrong order."], "caution": "Some of these results are doubtful; see the notes after them.", "structure": {"cell": {"a": 6.766, "c": 17.744}, "sites": [["Mn", "3a", 0, 0, 0], ["Ti", "9e", 0.5, 0, 0], ["S", "6c", 0, 0, 0.2539], ["S", "18h", 0.1624, 0.8376, 0.0785]], "relaxed_in": "r²SCAN+rVV10", "starting_structure": "a calculated one from the Alexandria database"}, "values": {"plasma_frequency_eV": 0.25, "rms_fermi_velocity_1e5_m_per_s": 1.94, "resistivity_times_mean_free_path_1e-16_ohm_m2": null, "lowest_plasma_frequency_eV": 0.1, "highest_plasma_frequency_eV": 0.29, "resistivity_times_mean_free_path_along_best_axis_1e-16_ohm_m2": null, "resistivity_times_mean_free_path_along_worst_axis_1e-16_ohm_m2": null}, "ground_state": {"method": "r²SCAN+rVV10", "program": "dft", "energy_above_hull_meV_per_atom": 29, "magnetic_order": "antiferromagnetic"}, "notes_on_the_results": {"notes": ["The plasma frequency is 0.29 eV in the ab plane and 0.10 along c, with a root mean square of 0.25. On their own k-mesh, these sums have 0.012 states per eV and atom at the Fermi level.", "The resistivity times λ is 1300 × 10⁻¹⁶ Ω m² in the ab plane and 6100 along c, with a harmonic mean of 1700. A product of over 999 isn't given as a value, since it is only rough, and the k-mesh's noise can make it far too low.", "A plasma frequency under 0.2 eV may be mostly the k-mesh's noise.", "In this method it has few carriers, whose number rests on a slight overlap of the bands, so these figures are only rough.", "The remaining notes are on the crystal's structure and ground state.", "The crystal's relaxation began in space group C2/m with 12 atoms in the primitive cell, and ended within 0.03 Å of the higher symmetry of space group R-3m.", "A non-collinear magnetic order, of which none was calculated, is likely to be lower.", "The ground state's bands, in r²SCAN+rVV10, touch or overlap only slightly, and that functional can close a real gap."]}, "run_times": {"this_property": ["r²SCAN+rVV10 single point with band energies, 5 runs (24 atoms, 192 k-points, spin-polarised): from 66 s (bands at 53 k-points) to 2.1 min (bands at 320 k-points) on 16 vCPUs (AMD EPYC), summing to 8.8 min.", "BoltzTraP2, band interpolation and Boltzmann transport, 3 runs (24 atoms, 16 bands): from 2 s (53 irreducible k-points) to 3 s (352 irreducible k-points) on 4 vCPUs (AMD EPYC), summing to 8 s.", "Together these used 2.4 vCPU-hours."]}}